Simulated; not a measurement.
{"formula": "V2O5", "space_group": "Cc", "property": "point defect", "of": {"defect": "interstitial V"}, "method": {"name": "r²SCAN supercell at one k-point, searched from several starting structures in PBEsol, relaxed in VASP, given its energies by single points in our DFT code, corrected for its size, and set against HSE06's band edges", "program": "VASP 6.6.1 for the supercells' structures, with our DFT code for their energies, our DFT code for the band edges and the permittivity, and pydefect 0.10.1 for the correction", "known_error": "This sort of defect wasn't checked systematically, but donors' levels deeper than 0.1 eV were 0.4 eV from measured ones on average, and anion vacancies' 0.6 eV; formation energies were 0.5 eV off for Schottky and Frenkel pairs, nearly all in halides, and a like calculation of neutral oxygen vacancies was 0.8 eV off. All those tests but the oxygen vacancies' had VASP's energies for the supercells, and not our DFT code's. The cells weren't relaxed again in our DFT code, which would usually change the energies only slightly."}, "notes": ["Charges from +5 to +1 were calculated, in a supercell of 70 atoms whose images lie 10.5 Å apart. There, at one mean-value k-point, away from Γ, VASP relaxed 29 defect structures with PBEsol, and then, with r²SCAN, the best at each charge that the defect held. A relaxation stops, often at its first step in the second functional, once it is predicted to gain under 4 meV more in the first or 8 meV in the second, and that gain is counted. One that runs out of steps may have up to 50 meV left. The size correction (after Kumagai and Oba) uses a static permittivity of 16 to 34 by axis.", "Only its likeliest places were calculated, so a lower one may have been missed. Only the nearest neighbours are listed, so longer bonds may be left out. In such a compound of V, HSE06's gap may be too wide as well as too narrow, and the levels' depths err with it. The edges' error also passes into the formation energies of charged states, and of those with a shallow or localised carrier.", "The remaining notes are on the crystal's structure and ground state.", "The gap in r²SCAN is typically 20 to 30% too narrow, by our tests."], "caution": "The crystal's structure or ground state is in some doubt; see the notes after the results.", "values": {"host_band_gap_eV": 2.98, "stable_charges": null, "transition_levels": [{"charges": "+5/+4", "above_valence_band_eV": null, "below_conduction_band_eV": null}, {"charges": "+4/+3", "above_valence_band_eV": null, "below_conduction_band_eV": null}, {"charges": "+3/+2", "above_valence_band_eV": null, "below_conduction_band_eV": null}], "formation_energy_with_fermi_level_at_valence_band_top_eV": {"+5": null, "+4": null, "+3": -6.46, "+2": null}, "formation_energy_with_fermi_level_in_mid_gap_eV": null, "growth_for_these_energies": {"favours_the_defect": "most", "chemical_potentials_from_elements_at_0_K_eV": {"V": -5.51}, "in_equilibrium_with": ["solid V₆O₁₃ from the Materials Project"]}, "opposite_growth": {"chemical_potentials_from_elements_at_0_K_eV": {"V": -5.87}, "in_equilibrium_with": ["O₂ gas at 1000 K and 1 bar"], "adds_to_formation_energy_eV": null}, "unpaired_electrons": {"+5": 0, "+4": 1, "+3": 2}}, "structure": {"cell": {"a": 7.603, "b": 7.31, "c": 7.568, "beta": 116.41}, "sites": [["V", "4a", 0, 0.1266, 0], ["V", "4a", 0.2024, 0.2708, 0.7061], ["O", "4a", 0.1191, 0.2632, 0.9038], ["O", "4a", 0.1623, -0.0197, 0.1732], ["O", "4a", 0.3306, 0.5039, 0.3222], ["O", "4a", 0.3906, 0.245, 0.6119], ["O", "4a", 0.5167, 0.1575, 0.0203]], "relaxed_in": "r²SCAN", "starting_structure": "a calculated one from the Open Quantum Materials Database"}, "ground_state": {"method": "r²SCAN", "program": "our DFT code", "energy_above_hull_meV_per_atom": 15, "magnetic_order": "none"}, "notes_on_the_results": {"notes": ["Aligned by the mean electrostatic potential, HSE06's valence-band top lies 0.62 eV below r²SCAN's, and its conduction-band bottom 0.49 eV above r²SCAN's, whose gap is 1.86 eV with the supercell's settings. Unless it is said below, a deep level stays put while those edges move, so its depth changes by that edge's shift.", "The formation energies and levels are from single points in our DFT code with r²SCAN, at the same k-point, on the structures that VASP relaxed: the perfect cell's and the defect's at charges of +5, +4 and +3, and also as the trapped electron distorts it. The elements' energies are our DFT code's too, as the chemical potentials are. The structures, the spins, the orbitals that decide which states count, the band masses and the relaxation that follows a capture are VASP's. So are r²SCAN's own gap and band edges above. Any other structure's energy is VASP's, plus the two codes' difference at the nearest of those charges.", "The level (+3/+2) isn't given: a further electron may well be held like the one before it, but this method can't show how deeply. It isn't known whether the defect can turn negative.", "At a charge of +3, with two unpaired electrons and 68% of the atoms' spin on two V, it has 2 O at 1.61 to 1.95 Å, and one V atom has moved 1.0 Å away from it. At a charge of +5, it has 4 O at 1.60 to 1.92 Å, and one V atom has moved 1.0 Å away from it. At a charge of +4 the defect has the localised electron. 80% of its orbital is on one V. The V's 6 bonds to O, of 1.60 to 2.49 Å, change by between −0.04 and +0.17 Å.", "From its element at 0 K, whatever else that would form, it costs 5.51 eV less.", "At a charge of +5 and +3 at least one starting structure didn't settle, or rearranged the whole cell, and is left out. Where V has a partly filled d or f shell, its levels are less sure, since r²SCAN misplaces such a shell. At a charge of +5 the correction for the cell's size is 1.5 eV. It takes the charge as a point, and hasn't been tested here at so high a charge, so what rests on that state is less sure than usual.", "At a charge of +4 the electron settles deeply on V, whose empty d levels r²SCAN may put far too low, so that charge's energy and levels aren't settled. That charge may be the lowest in mid-gap, so the energy there isn't settled. Whether a charge more negative than +2 is stable isn't known, since that turns on an energy that this method can't give.", "These numbers aren't settled, and are only for information. The charges that came out stable are +5, +4, +3, +2, +1 and 0. A localised carrier's energy is from an orbital of the distorted cell without it, and moves with its band edge from r²SCAN to HSE06.", "O₂ is taken as no richer than at 1000 K and 1 bar, and all else is at 0 K. With the Fermi level near enough to the valence-band top its energy is below zero, so it would form until it had pushed the Fermi level back.", "At one or more charges, the potentials at the distant atoms, on which the correction for the supercell's size is aligned, disagree among themselves. So that correction is unusually uncertain there, and the values that it's likeliest to spoil aren't given.", "A further or more stable competing phase may change the chemical potentials that this study found. That would shift all its formation energies alike, by up to some tenths of an eV. The transition levels don't depend on the chemical potentials. What the opposite growth adds to the formation energy is in doubt, and isn't given.", "The remaining notes are on the crystal's structure and ground state.", "The crystal lies 15 meV per atom above another structure of this formula, one from our own calculations in space group P4/n."]}, "run_times": {"this_property": ["Our DFT code, r²SCAN single point (14 atoms, 63 k-points): 11 s on 4 vCPUs (AMD EPYC).", "Our DFT code, HSE06 single point with band energies (14 atoms, 63 k-points, bands at 2 k-points): 73 s on 16 vCPUs (AMD EPYC).", "Our DFT code, r²SCAN single point with band energies (14 atoms, 96 k-points, bands at 4 k-points): 15 s on 4 vCPUs (AMD EPYC).", "Our DFT code, r²SCAN DFPT Γ-point phonons, permittivity and Born charges with their ground state (14 atoms, 100 k-points, further k-points of its own for the field's response): 50 s on 16 vCPUs (AMD EPYC).", "pydefect, finite-size charge corrections, 40 runs: 2 to 5 s each on 4 vCPUs, summing to 1.8 min.", "Our DFT code, r²SCAN single point, 5 runs (1 k-point): from 20 s (71 atoms, charged cell) to 70 s (71 atoms, spin-polarised, charged cell) on 4 vCPUs (Intel Xeon), summing to 3.0 min.", "Our DFT code, r²SCAN single point with band energies (14 atoms, 96 k-points, bands at 15 k-points): 14 s on 4 vCPUs (Intel Xeon).", "Its runs, timed or not, include those on the perfect crystal, and any on an element, but not those behind its hull of competing phases."]}}